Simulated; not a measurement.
{"formula": "TaMoCo4", "space_group": "P-3m1", "property": "magnetocrystalline anisotropy and orbital moments", "method": {"name": "r²SCAN with spin–orbit coupling, in the projected form, by second variation, summed by tetrahedra, without the spins' canting", "program": "dft", "known_error": "On 20 ferromagnetic metals in our tests, given their measured structures and orders, it had the measured easy direction for 16 and the anisotropy constant within a factor of two for 10, but another order can reverse its sign. r²SCAN has no unique form for spins that can tilt. On 60 random magnets with small cells, in the DFT code but with smearing, older PAW data and coarser k-meshes, the spin–orbit part in its multicollinear form, which we trust less, differed from the projected form's by a median of 21%, and had the other sign for 6."}, "notes": ["With so heavy an element, second variation can be a third off a self-consistent result.", "The anisotropy is for 0 K, and includes the dipolar energy. We haven't tested the orbital moments against measurements.", "An element's sites are numbered as they come in the structure.", "The remaining notes are on the crystal's structure and ground state.", "r²SCAN puts the magnetic metals Cr, Fe and Co too low in energy beside many of their compounds, so one that has been made can seem unstable, most of all where that element is among its competing phases.", "r²SCAN can give a metal moments that are too large, or that the real one lacks, and can choose the wrong order."], "values": {"anisotropy_constant_MJ_per_m3": -3.12, "anisotropy_energy_meV_per_magnetic_atom": -0.37, "easy_plane_at_right_angles_to": "c", "direction_is_clear_of_the_k_point_error": true, "field_that_turns_it_out_of_the_plane_T": 7.0, "spin_magnetisation_T": 1.12, "orbital_moments_μB": {"spins along c": {"Ta": -0.025, "Mo": 0.015, "Co1": 0.14, "Co2": 0.101, "Co3": 0.095}, "spins along a": {"Ta": -0.016, "Mo": 0.01, "Co1": 0.105, "Co2": 0.078, "Co3": 0.112}}}, "structure": {"cell": {"a": 4.741, "c": 7.757}, "sites": [["Ta", "2d", "1/3", "2/3", 0.0698], ["Mo", "2d", "1/3", "2/3", 0.4505], ["Co", "1a", 0, 0, 0], ["Co", "1b", 0, 0, 0.5], ["Co", "6i", 0.1698, 0.8302, 0.7489]], "relaxed_in": "r²SCAN", "starting_structure": "a calculated one from the Alexandria database"}, "ground_state": {"method": "r²SCAN", "program": "dft", "energy_above_hull_meV_per_atom": 61, "magnetic_order": "ferromagnetic"}, "notes_on_the_results": {"notes": ["Spin–orbit coupling is added to the collinear state by second variation. In r²SCAN the spin moments within atomic spheres are Ta 0.14, Mo 0.34, Co1 1.73, Co2 1.89, Co3 1.77 μB. The magnetic atoms are taken to be those of Co1, Co2 and Co3.", "The spins lie in the plane at right angles to c. Along c they cost 0.368 meV per magnetic atom more, so K = −3.12 MJ/m³, to within about 0.20 from the k-points and how they are summed.", "In meV per magnetic atom, the energy along a less that along c is made of −0.321 from spin–orbit coupling in second variation with smearing, −0.046 from removing the smearing and +0.000 from the dipolar fields between the atoms (without a sample's shape). Half the change in each element's spin–orbit energy is Ta −0.259, Mo −0.015, Co −0.014. That splits what two elements cause together equally between them, and would add up to the first part if second order were exact.", "Orbital moments are means over a site's atoms, projected on orthogonalised (Löwdin) atomic orbitals, in second variation, and positive where parallel to the atom's spin.", "As a magnet it has no easy axis, and so no magnetic hardness.", "The dipolar part is summed over the spin density of the run without spin–orbit coupling. It leaves out each atom's field on itself, taking an atom to be all the points that lie nearest to it.", "In its projected form, r²SCAN sees the spin density only along the direction that is being tested, so a tilt of the spins away from that direction has no exchange field. Symmetry lets the spins cant when they lie along some of these directions. The projected form leaves out the energy of that canting, which can exceed the whole anisotropy, and reverse its sign.", "The finest k-mesh has 7,776 points. The directions' energies are summed on it by tetrahedra, which have no smearing but converge more slowly with the k-mesh. The density, the spin and orbital moments and the elements' shares have a Gaussian smearing of 0.1 eV. The PAW data and the cutoff, of 561 eV, are the defaults of the DFT code."]}, "run_times": {"this_property": ["r²SCAN single point (12 atoms, 288 k-points, spin-polarised): 55 s on 4 vCPUs (Intel Xeon).", "NumPy and SciPy, dipolar sum over the spin density: 6 s on 4 vCPUs (Intel Xeon).", "r²SCAN single point with force-theorem magnetic anisotropy, continued from the converged state, 2 runs (12 atoms, 288 k-points, spin-polarised): 5.8 min (2,304-point k-mesh for the non-self-consistent bands) and 12 min (7,776-point k-mesh for the non-self-consistent bands) on 4 vCPUs (Intel Xeon).", "Together these used 77 vCPU-minutes."]}}